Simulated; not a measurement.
{"formula": "Zn2GeSiN4", "space_group": "I-42m", "property": "large polarons", "method": {"name": "r²SCAN, by Fröhlich's model and Feynman's solution of it, from the band masses, the Born charges and the vibrations at Γ", "program": "dft", "known_error": "In our tests on six simple semiconductors and halides, the electrons' coupling lay within 20% of the value that follows from measurements in five (listed by Devreese, arXiv:cond-mat/0004497) and was half of it in CuCl (whose measured phonon we took from memory), and holes, edges of d or f bands and compounds of Pb, Bi or Po weren't tested."}, "notes": ["Masses are in electron masses, at the polar phonons' energy from each band edge, and α is the Fröhlich coupling. The model leaves out short-range forces, which can trap a carrier whatever its α.", "Here k is in the reciprocal vectors of the cell that is given.", "The remaining notes are on the crystal's structure and ground state.", "The gap in r²SCAN is typically 20 to 30% too narrow, by our tests."], "caution": "The crystal's structure or ground state is in some doubt; see the notes after the results.", "values": {"electron_frohlich_coupling": 0.548, "electron_polaron_binding_meV": 51, "electron_polaron_mass_m_e": 0.3, "hole_frohlich_coupling": 1.4, "hole_polaron_binding_meV": 130, "hole_polaron_mass_m_e": 2.3, "mean_longitudinal_polar_phonon_meV": 92}, "structure": {"cell": {"a": 4.309, "c": 9.227}, "sites": [["Zn", "4d", 0, 0.5, 0.25], ["Ge", "2a", 0, 0, 0], ["Si", "2b", 0, 0, 0.5], ["N", "8i", 0.2383, 0.2383, 0.3919]], "relaxed_in": "r²SCAN", "starting_structure": "a calculated one from the Alexandria database"}, "ground_state": {"method": "r²SCAN", "program": "dft", "energy_above_hull_meV_per_atom": 73, "magnetic_order": "none"}, "notes_on_the_results": {"notes": ["ε∞ is 5.22 and ε₀ is 9.48, and 1/ε∞ − 1/ε₀, as a mean over directions, is 0.0860. The longitudinal polar modes that screen most lie between 56 and 109 meV.", "Electrons, at Γ: the conductivity mass is 0.28, and α uses ⟨√m⟩² = 0.27. Summed over the polar modes, α is 0.55, and with a mean phonon of 92 meV the length √(ħ/2mω) is 12.4 Å. The polaron is bound by 50.6 meV, and its mass is 0.30.", "Holes, at the zone-boundary point k = (0.5, 0.5, 0): the conductivity mass is 1.6, and α uses ⟨√m⟩² = 1.8. Summed over the polar modes, α is 1.40, and with a mean phonon of 91 meV the length √(ħ/2mω) is 4.8 Å. That is only a few atomic spacings, so the model's values are rough. The polaron is bound by 130 meV, and its mass is 2.3. With the band's anisotropy, the coupling adds to the polaron's mass, to first order, as α = 1.80 would in a round band. By direction and band, the masses run from about 0.88 to 9.3 or more, so one mass stands for them only roughly. Another valley at Γ, 0.07 eV further from the gap, is left out.", "Each band within 0.12 eV of an edge is calculated out to 0.4 Å⁻¹ from it, and interpolated smoothly between the calculated directions. The conductivity mass is from the carriers' mean squared speed in those bands, by Boltzmann's weights. Their kT is set to two fifths of the phonons' energy, so that a parabolic band's current would be carried at that energy.", "For the coupling and the range of masses, a band is taken as a parabola in each direction, which understates α and the polaron's mass where it flattens further out. Where it doesn't reach the phonons' energy, the parabola is fitted where it comes nearest to that, and is rough. In the coupling, a split-off band counts by its Boltzmann factor at 300 K, or is left out if it's over 0.04 eV away and flat in some direction. A polaron's mass is the conductivity mass times the factor that Feynman's whole solution gives for the ellipsoid that best fits its band.", "The remaining notes are on the crystal's structure and ground state.", "Another structure of this formula, one from the Materials Project in space group P2_1, lies 67 meV per atom below the crystal."]}, "run_times": {"this_property": ["r²SCAN DFPT Γ-point phonons, permittivity and Born charges with their ground state (8 atoms, 200 k-points, further k-points of its own for the field's response): 21 s on 16 vCPUs (Intel Xeon).", "r²SCAN single point with band energies, 4 runs (8 atoms, 128 k-points): from 6 s (bands at 3 k-points) to 14 s (bands at 42 k-points) on 4 vCPUs (Intel Xeon), summing to 39 s.", "Together these used 8.2 vCPU-minutes."]}}